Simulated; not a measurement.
{"material": "amorphous Sb₃₃Te₃₅Se₃₂", "nominal_atomic_percent": {"Sb": 33.0, "Se": 32.0, "Te": 35.0}, "how_its_cells_were_made": "A learned potential (a NEP) cooled 6 melts of about 100 atoms (starting temperature 1200 K) at 0.7 K/ps, under 0.3 GPa, and another, PET-MAD, annealed them. VASP, in r²SCAN+rVV10 without spin, then relaxed each glass's atoms and volume at 0 K. The melts were cooled under a load, which was chosen to bring six trial glasses near their measured densities. So fast a quench leaves more disorder than a real glass has, and the composition may really crystallise or unmix.", "cells": 6, "density": {"method": "The volume that VASP's r²SCAN+rVV10 gave after the learned potential's quench.", "known_error": "It was about 4% under the measured density in 32 chalcogenide glasses and films.", "g_per_cm3": 5.58}, "thermal_conductivity": {"method": "Calculated by the harmonic theory of Allen and Feldman, in r²SCAN+rVV10 without spin, by our plane-wave PAW DFT code. That relaxed each cell's atoms again at its volume, to 0.003 eV/Å, and found its force constants by perturbation theory, at 300 eV and Γ. They were interpolated to 4×4×4 wavevectors, with the long-ranged forces of the Born charges. Those forces are left out in cells 1, 3 and 4, where the filled and empty levels at that k-point, which may be a defect's, lie within 0.5 eV, and the levels there are smeared by 0.05 eV. A mode's diffusivity sums its couplings to the others by the heat flux, and we gave that sum's delta function a Gaussian's standard deviation of 0.28 to 0.3 meV, which is four spacings of the lower half of the modes. The modes have Bose–Einstein statistics, and the structure is frozen at every temperature. Anharmonicity, the long free paths of sound waves, any electrons' heat and a film's interfaces are left out.", "known_error": "It usually reads low, and it failed its check on changes. For about 35 chalcogenide glasses and films at room temperature, it gave a median of about 0.75 of the measured value, and 0.6 to 1.15 for eight in ten. Most bulk selenides read about 0.7, as did Ge₂Sb₂Te₅, the best-measured film, while one laboratory's films and two Te-rich glasses mostly read high. It followed the changes among bulk Ge–Ga–Se glasses, but among like tellurides it did worse than assuming none. Other temperatures are unchecked, and many such glasses soften or crystallise below 600 K.", "numerical_tests": "In tests on about ten chalcogenide cells, another k-point moved the value at 300 K by up to 4%, and the recommended 500 eV by about 1% at most. Leaving out the Born charges' forces lowered it by 2 to 6%. VASP's force constants, with our own sum, gave 7% more in one cell. Twice the atoms moved GeSe₂'s by −1 ± 3%.", "cautions": ["Some of these results are doubtful; see the notes after them."], "at_300_k_w_per_m_k": 0.171, "its_standard_error_over_the_cells": 0.005, "by_cell_at_300_k_w_per_m_k": {"1": 0.17, "2": 0.182, "3": 0.185, "4": 0.158, "5": 0.172, "6": 0.157}, "thermal_diffusivity_at_300_k_mm2_per_s": 0.139, "by_temperature_w_per_m_k": {"100 K": 0.157, "150 K": 0.165, "200 K": 0.168, "250 K": 0.17, "300 K": 0.171, "400 K": 0.172, "500 K": 0.172, "600 K": 0.172}, "notes_on_the_results": {"cautions": ["In cells 1, 2 and 5, some interpolated modes away from Γ are imaginary, and are left out."]}}, "minimum_thermal_conductivity": {"method": "Cahill and Pohl's formula, for comparison, with the speeds of sound from Voigt's averages of VASP's r²SCAN+rVV10 elastic constants. For those a learned potential proposed how the ions follow a strain.", "known_error": "It reads high. For about 35 chalcogenides, the value at 300 K was a median 1.3 times the measured one, and 1.1 to 2.1 for eight in ten. Such cells' Young's moduli average about 14% under the measured ones, so the speeds are probably a little low.", "longitudinal_and_transverse_speeds_km_per_s": [2.25, 1.19], "at_300_k_w_per_m_k": 0.25, "at_high_temperature_w_per_m_k": 0.25}, "thermodynamics": {"method": "Our harmonic sums over the same r²SCAN+rVV10 modes of our DFT code, at constant volume.", "known_error": "They weren't checked against measurements. They leave out anharmonicity, expansion, the glass transition and the configurational entropy.", "heat_capacity_j_per_g_k": {"100 K": 0.184, "150 K": 0.205, "200 K": 0.214, "250 K": 0.218, "300 K": 0.221, "400 K": 0.223, "500 K": 0.224, "600 K": 0.225}, "vibrational_entropy_at_300_k_j_per_k_and_mole_of_atoms": 48.2, "zero_point_energy_mev_per_atom": 18.9}, "vibrations": {"method": "Our sums over the same harmonic r²SCAN+rVV10 modes and Allen–Feldman diffusivities of our DFT code, with the cells pooled. A participation ratio is 1 where all atoms share a mode's energy equally.", "known_error": "They weren't checked against measurements. In four cells of various glasses, VASP's wavenumbers agreed within about 5 cm⁻¹ (root mean square). So small a cell describes the lowest band poorly, and overstates a localised mode's participation ratio.", "columns": ["per cent of the modes", "their mean diffusivity in mm²/s", "per cent of the conductivity at 300 K", "their mean participation ratio at Γ", "per cent of the infrared intensity at Γ, by the Born charges of cells 2, 5 and 6"], "by_wavenumber_per_cm": {"0 to 20": [3.4, 0.523, 13.3, 0.44, 0.9], "20 to 40": [11.4, 0.283, 23.8, 0.49, 4.1], "40 to 60": [15.2, 0.197, 22.1, 0.5, 8.0], "60 to 80": [14.4, 0.143, 15.1, 0.45, 10.0], "80 to 100": [11.3, 0.107, 8.8, 0.36, 12.1], "100 to 120": [7.7, 0.072, 4.0, 0.23, 12.6], "120 to 140": [7.0, 0.069, 3.5, 0.2, 14.2], "140 to 160": [8.3, 0.065, 3.8, 0.22, 13.0], "160 to 180": [8.3, 0.056, 3.3, 0.21, 11.1], "180 to 200": [6.2, 0.036, 1.5, 0.14, 8.6], "200 to 220": [5.8, 0.02, 0.8, 0.09, 4.8], "220 to 240": [1.0, 0.006, 0.0, 0.05, 0.8]}}, "dielectric_response": {"method": "Perturbation theory in r²SCAN+rVV10 by our DFT code, on one shifted k-point, with the ions' part from the harmonic modes at Γ. One soft mode can dominate that part in a cell, so these are medians over cells 2, 5 and 6.", "known_error": "These weren't checked against measurements, and defect levels in a quenched cell's gap can inflate them. In 99 chalcogenide cells the electronic constant was a median 6% above that of a method in VASP, and the static one 9%. In cells 2, 5 and 6, the program warned that the k-points may be too few for this response.", "electronic_dielectric_constant": 15.6, "static_dielectric_constant": 41.6, "mean_born_charges_e": {"Sb": 3.61, "Se": -2.52, "Te": -1.11}}, "run_times": ["r²SCAN+rVV10 relaxation, perturbation theory and Allen–Feldman sums in our DFT code, 3 runs (97 to 103 atoms): 957 to 3,246 s each on 16 vCPUs (AMD EPYC).", "r²SCAN+rVV10 relaxation, perturbation theory with a field and Allen–Feldman sums in our DFT code, 3 runs (97 to 103 atoms): 1,210 to 3,830 s each on 16 vCPUs (AMD EPYC)."]}